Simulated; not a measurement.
{"formula": "YAgAu2", "space_group": "Fm-3m", "property": "plasma frequency and Fermi velocity", "method": {"name": "r²SCAN", "program": "The DFT code and BoltzTraP2 26.3.1", "known_error": "In our tests on 28 metals, its plasma frequencies missed the measured ones by 13% in the median and were mostly too high, most of all in the magnets Fe and FeSn, at 1.7 and 2.6 times the measured."}, "notes": ["BoltzTraP2 interpolated the bands from 220 irreducible k-points. The sums over the Fermi surface are at 300 K, without spin–orbit coupling. The plasma frequency is Drude's, unscreened. All electrons are taken to have one mean free path λ, which isn't calculated. Correlations that make electrons heavier are left out."], "values": {"plasma_frequency_eV": 6.5, "rms_fermi_velocity_1e5_m_per_s": 8.01, "resistivity_times_mean_free_path_1e-16_ohm_m2": 10.2}, "structure": {"cell": {"a": 6.864}, "sites": [["Y", "4a", 0, 0, 0], ["Ag", "4b", 0.5, 0.5, 0.5], ["Au", "8c", 0.25, 0.25, 0.25]], "relaxed_in": "r²SCAN", "starting_structure": "a calculated one from the Alexandria database"}, "ground_state": {"method": "r²SCAN", "program": "dft", "energy_above_hull_meV_per_atom": 55, "magnetic_order": "none"}, "notes_on_the_results": {"notes": ["On their own k-mesh, these sums have 0.51 states per eV and atom at the Fermi level."]}, "run_times": {"this_property": ["r²SCAN single point with band energies, 5 runs (4 atoms, 8×8×8 k-mesh): from 7 s (bands at 45 k-points) to 19 s (bands at 320 k-points) on 4 vCPUs, summing to 63 s.", "BoltzTraP2, band interpolation and Boltzmann transport, 3 runs (4 atoms, 4 bands): from 8 s (220 irreducible k-points) to 9 s (104 irreducible k-points) on 4 vCPUs (AMD EPYC), summing to 26 s.", "Together these used 5.9 vCPU-minutes."]}}